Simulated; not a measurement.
{"formula": "La3SbO7", "space_group": "Cmcm", "property": "Seebeck coefficient against doping and temperature", "of": {"carriers": "electrons"}, "method": {"name": "Boltzmann equation at a constant relaxation time, on HSE06's bands with spin–orbit coupling, as our own script fitted them to its levels and r²SCAN's", "program": "The DFT code and BoltzTraP2 26.3.1", "known_error": "In our only tests with gaps over 1 eV in r²SCAN, on three oxides and TiCoSb, whose gaps reach 2.2 eV, it fell short of all 14 measured coefficients, typically by a third."}, "notes": ["BoltzTraP2 interpolated the bands from 104 k-points that symmetry leaves distinct, and misses further points near the edges by about 1 meV.", "Each mass is that of one parabolic band with as many electrons and the same conductivity or Seebeck coefficient.", "The values without an axis are for grains of all orientations side by side.", "While one sign of carrier conducts, the coefficient depends on how the relaxation time changes with energy, and not on its length. The second set of values has scattering in proportion to the density of states, which in doped crystals missed measurements by more, nearly always falling short, and sometimes had the wrong sign.", "The highest power factor is sought among the dopings of 10¹⁷ to 10²¹ per cm³ that give the coefficient the carriers' own sign, and leave the Fermi level within 0.5 eV of the gap.", "Doping only moves the Fermi level in the static crystal's bands, which is crude at 10²¹ per cm³. Phonon drag and polarons are left out, and whether the crystal can be so doped or so heated isn't calculated.", "The remaining notes are on the crystal's structure and ground state.", "A crystal with this formula and space group has been made, but this one began from another, predicted structure, and needn't have the same arrangement of atoms.", "The gap in r²SCAN is typically 20 to 30% too narrow, by our tests."], "caution": "The crystal's structure or ground state is in some doubt; see the notes after the results.", "values": {"net_doping_per_cm3": [1e+18, 1e+19, 1e+20, 1e+21], "seebeck_coefficient_microvolt_per_K": {"300 K": [-428, -235, -82, -21], "600 K": [-519, -323, -144, -39], "900 K": [-574, -377, -190, -55]}, "seebeck_coefficient_with_scattering_by_density_of_states_microvolt_per_K": {"300 K": [-376, -188, -51, -3], "600 K": [-466, -271, -99, -4], "900 K": [-517, -321, -137, -8]}, "seebeck_coefficient_by_axis_microvolt_per_K": {"a": {"300 K": [-429, -236, -82, -20], "600 K": [-520, -324, -145, -38], "900 K": [-575, -378, -190, -51]}, "b": {"300 K": [-426, -234, -80, -14], "600 K": [-516, -320, -142, -28], "900 K": [-569, -372, -184, -39]}, "c": {"300 K": [-428, -236, -82, -26], "600 K": [-521, -325, -147, -49], "900 K": [-579, -382, -196, -69]}}, "conductivity_over_relaxation_time_1e18_per_ohm_m_s": {"300 K": [0.045, 0.45, 4.2, 31], "600 K": [0.043, 0.43, 4.0, 30], "900 K": [0.04, 0.4, 3.8, 28]}, "conductivity_over_relaxation_time_by_axis_1e18_per_ohm_m_s": {"a": {"300 K": [0.044, 0.43, 4.1, 30], "600 K": [0.042, 0.41, 4.0, 29], "900 K": [0.039, 0.39, 3.8, 27]}, "b": {"300 K": [0.048, 0.47, 4.3, 27], "600 K": [0.044, 0.44, 4.1, 26], "900 K": [0.041, 0.41, 3.9, 24]}, "c": {"300 K": [0.045, 0.44, 4.2, 35], "600 K": [0.042, 0.42, 4.1, 34], "900 K": [0.04, 0.4, 3.9, 33]}}, "fermi_level_above_the_conduction_band_bottom_eV": {"300 K": [-0.06, 0.0, 0.12, 0.49], "600 K": [-0.18, -0.06, 0.1, 0.48], "900 K": [-0.33, -0.14, 0.07, 0.46]}, "conductivity_mass_in_electron_masses": {"300 K": [0.62, 0.63, 0.67, 0.92], "600 K": [0.66, 0.66, 0.7, 0.95], "900 K": [0.7, 0.7, 0.73, 1.0]}, "seebeck_mass_in_electron_masses": {"300 K": [0.6, 0.6, 0.61, 0.68], "600 K": [0.61, 0.61, 0.62, 0.65], "900 K": [0.62, 0.62, 0.63, 0.62]}, "highest_power_factor_over_relaxation_time_1e10_W_per_m_K2_s": {"300 K": 3.1, "600 K": 8.5, "900 K": 15}, "doping_at_that_power_factor_per_cm3": {"300 K": 4e+19, "600 K": 1e+20, "900 K": 2e+20}, "seebeck_coefficient_at_that_power_factor_microvolt_per_K": {"300 K": -136, "600 K": -135, "900 K": -142}, "gap_of_these_bands_eV": 4.53}, "structure": {"cell": {"a": 7.762, "b": 11.089, "c": 7.835}, "sites": [["La", "4a", 0, 0, 0], ["La", "8g", 0.2357, 0.2648, 0.25], ["Sb", "4b", 0, 0.5, 0], ["O", "4c", 0, 0.1335, 0.25], ["O", "4c", 0, 0.4447, 0.25], ["O", "4c", 0, 0.8717, 0.25], ["O", "16h", 0.1873, 0.3791, 0.5266]], "relaxed_in": "r²SCAN", "starting_structure": "a calculated one from the Alexandria database"}, "ground_state": {"method": "r²SCAN", "program": "dft", "energy_above_hull_meV_per_atom": 5, "magnetic_order": "none"}, "notes_on_the_results": {"notes": ["The bands are r²SCAN's, corrected by a fit to HSE06's own levels at 38 k-points. Near the edges the fit misses a point that is left out of it by about 7 meV, on average.", "The bands have a gap of 4.53 eV, against a gap of 3.59 eV in r²SCAN with spin–orbit coupling. HSE06 places f bands only roughly, so these results would be unreliable if the narrow f bands of La lay near a band edge, which this calculation doesn't tell.", "Within 0.3 eV of their bottom, the conduction bands have minima at Γ (one valley).", "The remaining notes are on the crystal's structure and ground state.", "The crystal lies 5 meV per atom above another structure of this formula, one from the Materials Project in space group Cmcm too but with its atoms arranged differently."]}, "run_times": {"this_property": ["r²SCAN+SOC single point with band energies, 6 runs (22 atoms, 36 k-points): from 24 s (bands at 10 k-points) to 89 s (bands at 48 k-points) on 16 vCPUs (Intel Xeon), summing to 4.2 min.", "Gaussian-process model of a hybrid's correction to the bands, 3 runs: 1 to 2 s each on 4 vCPUs (AMD EPYC), summing to 5 s.", "HSE06+SOC single point with band energies, 5 runs (22 atoms, 3×3×3 k-mesh, bands at 6 k-points, light settings): 2.3 to 4.0 min each on 32 vCPUs (Intel Xeon), summing to 16 min.", "BoltzTraP2, band interpolation and Boltzmann transport (22 atoms, 18 bands, 104 irreducible k-points): 4 s on 4 vCPUs (AMD EPYC).", "BoltzTraP2, band interpolation and search for valleys (22 atoms, 18 bands, 104 irreducible k-points): 2 s on 4 vCPUs (AMD EPYC).", "Together these used 9.6 vCPU-hours."]}}